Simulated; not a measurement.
{"formula": "MnNb2O6", "space_group": "Pbcn", "property": "the electronic and static permittivities, Born charges and optical vibrations at Γ", "method": {"name": "the dielectric response, starting from the crystal as relaxed in r²SCAN+U (U = 1.7 eV on Mn)", "program": "our DFT code", "run_in": "r²SCAN+U, with HSE06's ε∞", "as_run": ["Our DFT code calculated the vibrations at Γ and the Born charges in r²SCAN+U, from the forces and the Berry phases with atoms moved, for the relaxed crystal, in its magnetic order and averaged over that order's domains. Perturbation theory here doesn't take that functional with spin, so the electronic permittivity is HSE06's, on the same structure. In our tests HSE06's electronic permittivity was 5% below the measured one in MnO, and 7 to 25% below PBEsol+U's in four oxides."], "by_quantity": ["birefringence: HSE06, on the structure from r²SCAN+U, of the electrons alone, at long wavelengths; in size", "electronic permittivity: HSE06, on the structure from r²SCAN+U", "refractive index: HSE06, on the structure from r²SCAN+U, of the electrons alone, at long wavelengths"], "in_general": "Perturbation theory gives the electronic permittivity and, except in most magnets, the Born charges. Where it can't take the ground state's functional, another stands in. Harmonic vibrations give the ions' part. Against measurements, r²SCAN's electronic permittivity was typically 5% off (HSE06's 2%), at worst 31% high or 66% low, and the top frequency 3%. Across 120 crystals, r²SCAN's static permittivity was typically 4% off below 20, and 21% above. Our DFT code gives the electrons' response and force constants. A repeat uses VASP. Our own scripts take slopes where runs give only forces or Berry phases, impose symmetry and sum rules, find the modes, and apply Gonze and Lee's formulas."}, "notes": ["Our DFT code calculated the vibrations at Γ and the Born charges in r²SCAN+U, from the forces and the Berry phases with atoms moved, for the relaxed crystal, in its magnetic order and averaged over that order's domains. Perturbation theory here doesn't take that functional with spin, so the electronic permittivity is HSE06's, on the same structure. In our tests HSE06's electronic permittivity was 5% below the measured one in MnO, and 7 to 25% below PBEsol+U's in four oxides."], "structure": {"cell": {"a": 14.459, "b": 5.786, "c": 5.08}, "sites": [["Mn", "4c", 0, 0.1776, 0.25], ["Nb", "8d", 0.1621, 0.3181, 0.7584], ["O", "8d", 0.0817, 0.117, 0.9047], ["O", "8d", 0.0987, 0.4005, 0.4397], ["O", "8d", 0.2444, 0.3723, 0.0866]], "relaxed_in": "r²SCAN+U (U = 1.7 eV on Mn)", "starting_structure": "a measured one from the Crystallography Open Database"}, "values": {"electronic_permittivity": "4.83 (in HSE06, on the structure from r²SCAN+U)", "static_permittivity": 22.7, "refractive_index": "2.198 (in HSE06, on the structure from r²SCAN+U)", "birefringence": "0.109 (in HSE06, on the structure from r²SCAN+U)", "lowest_optical_vibration_at_Γ_in_cm⁻¹": "67 (in r²SCAN+U)", "highest_vibration_at_Γ_without_the_longitudinal_shift_in_cm⁻¹": "863 (in r²SCAN+U)", "highest_vibration_at_Γ_with_the_longitudinal_shift_in_cm⁻¹": 874}, "notes_on_the_results": {"notes": ["Electronic permittivity ε∞, with the ions held: 4.80 along a, 4.60 along b and 5.08 along c, with a mean of 4.83. Well below the gap and above the vibrations, the mean gives a refractive index of 2.198, and the birefringence is 0.109.", "Born charges in e, as means over directions: Mn +2.86 (principal values +2.57, +2.58 and +3.44), Nb +6.07 (principal values +5.04, +6.06 and +7.11), O1 −2.22 (principal values −3.99, −1.52 and −1.15), O2 −2.56 (principal values −4.21, −2.31 and −1.14), O3 −2.73 (principal values −4.80, −2.42 and −0.96).", "Static permittivity, with the ions free and the cell held: 17.3 along a, 19.8 along b and 30.9 along c, with a mean of 22.7. Of the 17.8 that the ions add to the mean, 3.19 comes from the vibration at 223 cm⁻¹ (kinetic energy 71% O and 26% Nb), 2.33 from that at 235 cm⁻¹ (50% O, 29% Mn and 21% Nb) and 1.86 from that at 248 cm⁻¹ (51% Nb and 47% O). The lowest vibration that adds 0.1 or more is at 127 cm⁻¹ (70% Nb and 26% Mn), and adds 0.23. The polar vibrations' mean frequency, weighted by what each adds and taken over inverse squares, is 236 cm⁻¹.", "Optical vibrations at Γ, without the longitudinal shift, run from 67 to 863 cm⁻¹, and number 105. The lowest one's kinetic energy is 71% Nb and 29% O, and the highest one's 85% O and 15% Nb. With the field that a long polar wave brings, the highest frequency in any direction is 874 cm⁻¹.", "For comparison, the crystal was relaxed again and calculated wholly in PBEsol, with a U of 3.9 eV on Mn. Its volume there is 0.5% smaller. That gives a mean electronic permittivity of 5.62 and a static one of 23.9, with the lowest vibration at 66 cm⁻¹."]}, "run_times": {"this_calculation": ["Our DFT code, r²SCAN+U finite-difference Γ-point phonons with their ground state (72 atoms, 24 k-points, spin-polarised): 3.3 h on 16 vCPUs (AMD EPYC).", "Our DFT code, r²SCAN+U single point with Berry-phase polarisation, 55 runs (72 atoms, 30 k-points, spin-polarised): 7.2 to 45 min each on 16 vCPUs, summing to 18 h.", "Our DFT code, HSE06 single point (72 atoms, 6 k-points, spin-polarised): 71 s on 16 vCPUs (AMD EPYC).", "Our DFT code, HSE06 DFPT permittivity and Born charges with their ground state (72 atoms, 6 k-points, spin-polarised): 2.1 h on 32 vCPUs (AMD EPYC).", "Our DFT code, PBEsol+U single point, 2 runs (72 atoms, spin-polarised): 36 s (48 k-points) and 57 s (12 k-points) on 16 vCPUs (AMD EPYC).", "Our DFT code, PBEsol+U relaxation (72 atoms, 12 k-points, spin-polarised, 6 steps): 39 s on 16 vCPUs (AMD EPYC).", "Our DFT code, PBEsol+U single point with band energies, 3 runs (72 atoms, 48 k-points, spin-polarised): from 55 s (bands at 20 k-points) to 85 s (bands at 50 k-points) on 16 vCPUs (AMD EPYC), summing to 3.6 min.", "Our DFT code, PBEsol+U DFPT Γ-point phonons, permittivity and Born charges with their ground state (72 atoms, 20 k-points, 24-point k-mesh for the field's response in a reduced basis, spin-polarised): 4.3 h on 32 vCPUs (AMD EPYC).", "Together these used 552 vCPU-hours."]}}